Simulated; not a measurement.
{"formula": "PrInO3", "space_group": "Pnma", "property": "point defect", "of": {"defect": "interstitial Pr"}, "method": {"name": "r²SCAN supercell at one k-point, searched from several starting structures in PBEsol, corrected for its size, and set against HSE06's band edges, with the 4f electrons of Pr held in the core, as many as Pr³⁺ has", "program": "VASP 6.6.1, with our DFT code for the band edges and the permittivity, and pydefect 0.10.1 for the correction", "known_error": "This sort of defect wasn't checked systematically, but donors' levels deeper than 0.1 eV were 0.4 eV from measured ones on average, and anion vacancies' 0.6 eV; any level at which the 4f shell of Pr gains or loses an electron is missing, and so is any charge that needs one; formation energies were 0.5 eV off for Schottky and Frenkel pairs, nearly all in halides, and a like calculation of neutral oxygen vacancies was 0.8 eV off."}, "notes": ["Charges from +3 to +1 were calculated, in a supercell of 80 atoms whose images lie 11.4 Å apart. There, at one mean-value k-point, away from Γ, VASP relaxed ten defect structures with PBEsol, and then, with r²SCAN, the best at each charge that the defect held. A relaxation stops, often at its first step in the second functional, once it is predicted to gain under 4 meV more in the first or 8 meV in the second, and that gain is counted. One that runs out of steps may have up to 50 meV left. The size correction (after Kumagai and Oba) uses a static permittivity of 18 to 22 by axis.", "Aligned by the mean electrostatic potential, HSE06's valence-band top lies 0.67 eV below r²SCAN's, and its conduction-band bottom 0.14 eV above r²SCAN's, whose gap is 3.40 eV with the supercell's settings. The 4f electrons of Pr are held in the core, so any band edge, level or trapping that they would bring is left out. Unless it is said below, a deep level stays put while those edges move, so its depth changes by that edge's shift.", "The remaining notes are on the crystal's structure and ground state.", "Pr is calculated as trivalent, with its 4f electrons held in the core, so their moment and levels are left out. Its PAW file is pslibrary's, regenerated with an added f projector that was set by agreement with VASP.", "Pr's filled 4f level can really lie above the anions' bands, and narrow the gap greatly.", "The gap in r²SCAN is usually too narrow, unless a real 4f level lies inside it."], "caution": "Some of these results are doubtful; see the notes after them.", "values": {"host_band_gap_eV": 4.21, "stable_charges": [3, 2, 1, 0], "further_charges_may_be_stable": true, "transition_levels": [{"charges": "+3/+2", "above_valence_band_eV": 2.03, "below_conduction_band_eV": 2.18}, {"charges": "+2/+1", "above_valence_band_eV": 3.04, "below_conduction_band_eV": 1.17}, {"charges": "+1/0", "above_valence_band_eV": 4.19, "below_conduction_band_eV": 0.01, "kind": "shallow donor"}], "formation_energy_with_fermi_level_at_valence_band_top_eV": {"+3": -0.94, "+2": 1.09, "+1": 4.13, "0": 8.32}, "formation_energy_with_fermi_level_in_mid_gap_eV": 5.3, "growth_for_these_energies": {"favours_the_defect": "most", "chemical_potentials_from_elements_at_0_K_eV": {"Pr": -4.08}, "in_equilibrium_with": ["elemental In", "solid Pr₂O₃ from the Materials Project"]}, "opposite_growth": {"chemical_potentials_from_elements_at_0_K_eV": {"Pr": -7.38}, "in_equilibrium_with": ["O₂ gas at 1000 K and 1 bar", "solid In₂O₃ from the Materials Project"], "adds_to_formation_energy_eV": 3.29}, "unpaired_electrons_outside_4f_shells": {"+3": 0, "+2": 1, "+1": 0}, "capture_of_a_carrier": {"charge_before": 3, "captures": "electron", "zero_phonon_line_eV": 2.18, "relaxation_energy_eV": 2.17, "mean_phonon_energy_meV": null, "huang_rhys_factor": null, "classical_barrier_to_nonradiative_capture_eV": null, "emission_peak_if_radiative_eV": null, "emission_width_at_300_K_eV": null}}, "structure": {"cell": {"a": 5.958, "b": 8.205, "c": 5.676}, "sites": [["Pr", "4c", 0.0606, 0.25, 0.4812], ["In", "4a", 0, 0, 0], ["O", "4c", 0.4526, 0.25, 0.6182], ["O", "8d", 0.1971, 0.5618, 0.6945]], "relaxed_in": "r²SCAN", "starting_structure": "a calculated one from the Materials Project"}, "ground_state": {"method": "r²SCAN", "program": "our DFT code", "energy_above_hull_meV_per_atom": 0, "magnetic_order_without_4f_moments": "none"}, "notes_on_the_results": {"notes": ["The level (+1/0) is shallow: no supercell had that charge, and a hydrogen-like model with a calculated band mass of 0.41 free-electron masses binds it by roughly 0.014 eV.", "At a charge of +3, it has 6 O at 2.17 to 2.57 Å, and one Pr atom has moved 0.9 Å away from it. At a charge of +2, with one unpaired electron and 87% of the atoms' spin on two In and six O, it has 6 O at 2.30 to 2.35 Å, and one In atom has moved 3.4 Å away from it. At a charge of +1, it has 6 O at 2.32 to 2.37 Å, and one In atom has moved 3.3 Å away from it.", "The competing phases have Pr only as trivalent, so a real phase with another valence could raise the defect's least cost. From its element at 0 K, whatever else that would form, it costs 4.09 eV less.", "At a charge of +3 the defect can capture an electron from the conduction-band bottom, which frees 2.18 eV. The atoms then rearrange, by 53.3 amu^½ Å in mass-weighted distance, and give 2.17 eV to phonons, so the emission peaks at 0.01 eV. Of that relaxation, 0.32 eV is the correction for the cell's size, mostly for the ions' polarisation beyond it. The motion and its forces are only those within the cell. An atom moves by 1.5 Å or more, so that distance is too long if a like site lies nearer. By the forces that set off that motion, the phonons' mean energy is 10 meV, and so the Huang–Rhys factor is 213. That makes the band 0.35 eV wide at half its height in the cold, and 0.79 eV at 300 K. The two states' parabolas cross 0.00 eV up, which is the classical barrier to capture without light. Any error in HSE06's gap passes into these energies. One pair of parabolas doesn't describe so long a move, so the phonons' energy, the Huang–Rhys factor and the barrier can't be trusted. This isn't the light of a transition within Pr's own d or f shells, which wasn't calculated. By these energies so much of what the capture frees goes to phonons that it would hardly give light, so its peak and width are only for information. In our tests in GaN, this method's emission peaks were 0.15 to 0.9 eV too low.", "No run was made at a charge of 0, so a deeper state there isn't ruled out. No run was made at a negative charge, since the search stops where PBEsol shows no level of the defect's own for more electrons, so such a state isn't ruled out.", "O₂ is taken as no richer than at 1000 K and 1 bar, and all else is at 0 K. With the Fermi level less than 0.31 eV above the valence-band top its energy is below zero, so it would form until it had pushed the Fermi level back.", "Each charge's spin was chosen at a k-point that splits degenerate levels, and in PBEsol unless another came close there, so a higher one may be the true one. Only its likeliest places were calculated, so a lower one may have been missed. At a charge of +2 and +1 it has pushed one In so far that it may have taken that atom's site, and left that atom as the interstitial. The two may then cost less apart. Only the nearest neighbours are listed, so longer bonds may be left out. HSE06 often makes so wide a gap too narrow, by a few tenths of an eV or, in the widest, by over 2 eV, so levels may lie further from one edge or both than is given, and one just inside the true gap may be missed. The edges' error also passes into the formation energies of charged states, and of those with a shallow or localised carrier.", "The remaining notes are on the crystal's structure and ground state.", "Learned potentials relaxed some other structures of this formula and put them higher, and DFT didn't calculate them, so one may still be lower."]}, "run_times": {"this_property": ["Our DFT code, r²SCAN single point (20 atoms, 36 k-points): 7 s on 4 vCPUs (AMD EPYC 9R45).", "Our DFT code, HSE06 single point with band energies (20 atoms, 24 k-points, bands at 2 k-points): 57 s on 16 vCPUs (AMD EPYC).", "Our DFT code, r²SCAN single point with band energies (20 atoms, 64 k-points, bands at 4 k-points): 18 s on 4 vCPUs (Intel Xeon 6975P-C).", "Our DFT code, r²SCAN DFPT Γ-point phonons, permittivity and Born charges with their ground state (20 atoms, 36 k-points, 144-point k-mesh for the field's response in a reduced basis): 27 min on 4 vCPUs (Intel Xeon 6975P-C).", "pydefect, finite-size charge corrections, 23 runs: 1 to 5 s each on 4 vCPUs (AMD EPYC), summing to 60 s.", "Its runs, timed or not, include those on the perfect crystal, and any on an element, but not those behind its hull of competing phases."]}}